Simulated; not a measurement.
{"step": "cyclo[CH(O)CHCHCHCH]* + O* → cyclo[CCHCH(O)CHCH]* + OH*", "face": "Ir(211)", "about": "Part of a network of reactions for the thermal atomic layer deposition of Ir on itself. The slab was cut from the crystal at rev-vdW-DF2's lattice (a = 3.859 Å), and is 8.5 Å thick, with its lowest 50% of atoms held. It has (111) terraces three atoms wide, between (100) steps. In rev-vdW-DF2's tests of this slab with Cl, CO and an adatom, a finer k-mesh than the energies' moved an energy of adsorption by up to 0.008 eV (0.4%), a wider cell (where the site was the same) by 0.009 eV (0.5%), and more held layers by 0.02 eV (1.2%), where the percentages are of those energies' mean size.", "method": "Plane-wave PAW DFT in our DFT code. rev-vdW-DF2 made the structures and vibrations, from starts that learned potentials proposed, and r²SCAN+rVV10, optB88-vdW and RPBE are single points on those structures. optB88-vdW is close kin to rev-vdW-DF2, so their agreement shows little, and RPBE has no dispersion, so it binds large fragments too weakly. A star marks what is adsorbed. Each fragment is alone in its cell on a clean face, where a film that grows is crowded and rough. Energies are electronic, with no zero-point energy unless they say so. The slab is Ir72, with its lowest 36 atoms held, in a cell of 1.09 nm² by 25 Å, with a dipole correction. Its k-mesh is 2×2 shifted for structures and 3×3 shifted for energies, which are extrapolated from a Gaussian smearing of 0.2 eV. Each energy had a search for lower electronic states. rev-vdW-DF2's also tested for a magnet, and the other methods have spin only where it found one. Wavenumbers are with the slab held still, so by the reduced mass the stretch of a bond to one of its atoms is too low, by up to about half where that atom is much the lighter. Reactants and products are each at their lowest found, and apart, from runs that aren't among those timed here. Atoms count as bonded within 1.22 times the sum of their covalent radii plus 0.1 Å, and hollows of different stacking aren't told apart.", "search": "The learned potential PET-MAD began 18 scans and 40 guesses with the bonds half made, and refined the lowest, which it also tried at 24 other places. Another learned potential climbed from 32 copies of the lowest tops. DFT tried 1 of the lowest paths, and a lower one may exist. Moves between sites and conformers are taken to be faster than the step. One calculator jumped between all these structures, which is the likely cause of any warning on its trajectory's energy.", "known_errors": ["Against 15 barriers of small molecules on Ru, Rh, Ir and NiAl, derived from measurements (three are those of functionals that match molecular beams, one of them RPBE), the mean absolute error was 0.41 eV (46% of the mean size) in rev-vdW-DF2, 0.50 (55%) in r²SCAN+rVV10, 0.35 (39%) in optB88-vdW and 0.16 (18%) in RPBE. On average rev-vdW-DF2 put the 7 from the gas 0.56 eV (77%) too low, the 5 splittings on the surface 0.29 eV (31%) too low and the 3 recombinations 0.28 eV (22%) too high. In rev-vdW-DF2, 29 differences between them of over 0.2 eV (0.87 on average) were 58% off, and 86% had the right sign. So rev-vdW-DF2 missed our pass mark (0.2 eV and 25%, with differences under 50% off and 85% right in sign). RPBE met it. Trends between faces are barely tested. No measured case had a halogen, a precursor or a large ligand, or was on Mo or a silicide.", "A random 162 steps were searched again on PET-MAD alone, about three times as hard and from another seed. In rev-vdW-DF2 its top was over 0.1 eV lower (about 14% of a typical barrier) in 24, and that much higher in 11. Only 10 of the lower ones were converged saddles that lead to the products, and those were at most 0.5 eV lower.", "As a test of the program alone, VASP made r²SCAN+rVV10 single points on the same structures for 1099 steps of smaller fragments without spin. Its barriers differed from our DFT code's by a mean 0.004 eV (0.6% of their mean size), and by at most 0.03."], "outcome": "The top is a saddle that was converged on DFT's forces, with a negative curvature along its mode. DFT relaxations from its two sides gave the structures before and after it. Those could stop at 0.05 eV/Å, so either may be a shelf and no true minimum.", "top_above_the_reactants_eV": {"rev-vdW-DF2": 2.1, "r²SCAN+rVV10": 2.16, "optB88-vdW": 2.17, "RPBE": 2.51, "range": "0.41 eV, 18% of their mean size (0.07 eV without RPBE)"}, "reaction_energy_eV": {"rev-vdW-DF2": 0.68, "r²SCAN+rVV10": 0.7, "optB88-vdW": 0.73, "RPBE": 0.78, "range": "0.10 eV, 14% of their mean size (0.05 eV without RPBE)", "signs": "agree"}, "rates": {"about": "By transition-state theory, at kT/h over the highest in free energy of the top and the two sides, with no tunnelling, diffusion or count of equivalent paths. Where two fragments meet, a constant is per site, and is to be multiplied by both coverages. The adsorbate's atoms vibrate harmonically on a rigid slab, with imaginary modes and those under 50 cm⁻¹ raised to that, which understates the entropy of what is loosely bound.", "°C": [200, 300, 400], "forward": {"rev-vdW-DF2_zero_point_change_to_the_top_eV": -0.17, "rev-vdW-DF2_prefactor_over_the_top_at_300_°C_per_s": "6.5e+12", "log10_rate_constant_per_s": {"rev-vdW-DF2": [-7.8, -4.2, -1.6], "r²SCAN+rVV10": [-8.4, -4.7, -2.0], "optB88-vdW": [-8.6, -4.8, -2.2], "RPBE": [-12.2, -7.8, -4.7], "range": [4.4, 3.6, 3.1], "range_without_RPBE": [0.8, 0.6, 0.6]}}, "backward": {"rev-vdW-DF2_zero_point_change_to_the_top_eV": -0.12, "rev-vdW-DF2_prefactor_over_the_top_at_300_°C_per_s": "5.9e+12", "log10_rate_constant_per_s": {"rev-vdW-DF2": [-1.1, 1.3, 3.0], "r²SCAN+rVV10": [-1.4, 1.1, 2.8], "optB88-vdW": [-1.4, 1.1, 2.9], "RPBE": [-4.4, -1.4, 0.7], "range": [3.3, 2.7, 2.3], "range_without_RPBE": [0.3, 0.2, 0.2]}}}, "in_rev-vdW-DF2": {"apart": {"cyclo[CH(O)CHCHCHCH]*": "O to 1 Ir; C to 1 Ir (×4)", "O*": "O to 2 Ir", "OH*": "O to 2 Ir", "cyclo[CCHCH(O)CHCH]*": "O to 1 Ir; C to 1 Ir (×3); C to 2 Ir"}, "along_the_path": {"before": {"eV_against_the_top_on_the_structures_mesh": -0.92, "parting_C8–H9_Å": 1.1, "forming_H9–O12_Å": 2.12, "bonded": "O to 1 Ir; C to 1 Ir (×4); O to 2 Ir"}, "top": {"eV_against_the_top_on_the_structures_mesh": 0.0, "parting_C8–H9_Å": 1.45, "forming_H9–O12_Å": 1.16, "bonded": "O to 1 Ir; C to 1 Ir (×4); O to 2 Ir"}, "after": {"eV_against_the_top_on_the_structures_mesh": -0.63, "parting_C8–H9_Å": 2.76, "forming_H9–O12_Å": 0.98, "bonded": "O to 1 Ir; C to 1 Ir (×3); C to 2 Ir; O to 2 Ir"}}, "at_the_top": {"bonds_to_the_slab_Å": {"O1–Ir(s)": [1.96], "C4–Ir(s)": [2.25], "C6–Ir(s)": [2.21], "C8–Ir(s)": [2.18], "C10–Ir(s)": [2.12], "O12–Ir(s)": [2.0, 2.07]}, "own_bonds_Å": {"O1–C2": 1.42, "C2–C4": 1.52, "C4–C6": 1.42, "C6–C8": 1.47, "C2–C10": 1.55, "C8–C10": 1.48, "H9–O12": 1.16}, "bader_charge_e": -1.14, "bader_charges_e": {"O1": -0.91, "C2": 0.53, "C4": -0.09, "C6": -0.09, "C8": -0.25, "C10": -0.12, "O12": -0.89}, "work_function_eV": {"clean": 5.53, "with_it": 5.09}, "d_band_centre_of_the_bonded_atoms_when_clean_eV": -2.08, "largest_move_of_a_slab_atom_Å": 0.25, "wavenumbers_cm-1": "1317i 114 151 186 265 304 325 387 442 488 500 509 576 630 740 740 836 855 890 909 935 965 1004 1048 1074 1125 1156 1230 1258 1278 1327 1353 2878 3018 3033 3078", "structure_Å": "O1 0.00 0.00 1.88; C2 -1.06 -0.91 2.13; H3 -1.04 -1.12 3.22; C4 -2.43 -0.37 1.75; H5 -2.85 0.48 2.29; C6 -3.21 -1.43 1.22; H7 -4.30 -1.50 1.28; C8 -2.35 -2.57 0.87; H9 -2.55 -3.95 1.29; C10 -0.98 -2.24 1.33; H11 -0.37 -3.03 1.78; O12 -2.90 -5.05 1.41; Ir(s) 0.02 0.62 0.03; Ir(s) -2.54 -0.20 -0.49; Ir(s) -2.82 -2.90 -1.23; Ir(s) -0.34 -1.98 -0.67; Ir(s) -4.43 -4.67 0.05; Ir(s) -2.13 -6.33 0.08"}}, "run_times": ["a search for a fragment's poses with the learned potential PET-MAD (83 atoms): 981 s on 16 vCPUs (Intel Xeon).", "a search for a step's saddles with the learned potential PET-MAD (84 atoms): 1,132 s on 16 vCPUs (AMD EPYC).", "rev-vdW-DF2 search for a saddle and its ends in our DFT code, with the learned potential PET-MAD choosing the steps (84 atoms): 1,297 s on 16 vCPUs (Intel Xeon).", "rev-vdW-DF2 relaxation of a slab in our DFT code (72 atoms): 37 s on 16 vCPUs (AMD EPYC).", "rev-vdW-DF2 single point on a slab in our DFT code, with a search for lower electronic states, 3 runs (72 to 84 atoms): 23 to 657 s each on 16 vCPUs (AMD EPYC).", "r²SCAN+rVV10 single point on a slab in our DFT code, with a search for lower electronic states, 2 runs (72 to 84 atoms): 120 to 172 s each on 16 vCPUs (AMD EPYC).", "optB88-vdW single point on a slab in our DFT code, with a search for lower electronic states, 2 runs (72 to 84 atoms): 48 to 75 s each on 16 vCPUs (AMD EPYC).", "RPBE single point on a slab in our DFT code, with a search for lower electronic states, 2 runs (72 to 84 atoms): 37 to 49 s each on 16 vCPUs (AMD EPYC).", "searches for saddles and their ends with a learned potential, and not DFT (84 atoms): 25 s on one shared H100.", "rev-vdW-DF2 force constants of an adsorbate by finite differences in our DFT code, 2 runs (84 atoms): 634 to 723 s each on 16 vCPUs (AMD EPYC)."]}